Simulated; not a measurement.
{"formula": "Li4TaNb3O12", "space_group": "R3", "property": "surface energy and band edges", "of": {"face": "(1 0 -1 7)", "terminations": ["O, with LiNb at 0.21 Å, 2 O at 0.41 Å, O at 0.74 Å, LiNb at 0.97 Å, 2 O at 1.15 Å, O at 1.48 Å and LiTa at 1.71 Å beneath it as cut", "2 O, with LiNb at 0.19 Å, O at 0.41 Å, 2 O at 0.73 Å and LiTa at 0.92 Å beneath it as cut"]}, "method": {"name": "r²SCAN on a slab", "program": "dft"}, "notes": ["The cut breaks 12.6 Li–O (2.04 to 2.26 Å), 8.4 Nb–O (1.88 to 2.12 Å) and 1.4 Ta–O (2.11 Å) bonds per nm², for the two new faces together.", "The slab's two sides differ, so its energy and stress are their means, and any pair of numbers is in the order of the terminations.", "The slab is bare and stoichiometric. A learned potential (PET-OMat) chose its cut.", "The values leave out spin–orbit coupling.", "The remaining notes are on the crystal's structure and ground state.", "In a wide-gap oxide of Ti, V, Nb, Ta, Mo or W, the gap in r²SCAN is typically 0 to 15% below the measured edge of absorption, by our tests."], "caution": "Some of these results are doubtful; see the notes after them.", "structure": {"cell": {"a": 5.137, "c": 27.725}, "sites": [["Li", "3a", 0, 0, 0], ["Li", "3a", 0, 0, 0.248], ["Li", "3a", 0, 0, 0.4984], ["Li", "3a", 0, 0, 0.7486], ["Ta", "3a", 0, 0, 0.3573], ["Nb", "3a", 0, 0, 0.1076], ["Nb", "3a", 0, 0, 0.6077], ["Nb", "3a", 0, 0, 0.8577], ["O", "9b", 0.0099, 0.3783, 0.4732], ["O", "9b", 0.0105, 0.6318, 0.723], ["O", "9b", 0.0101, 0.6316, 0.2232], ["O", "9b", 0.0108, 0.3799, 0.9732]], "relaxed_in": "r²SCAN", "starting_structure": "an ordered model of a disordered alloy, made by putting other elements into a structure from the Materials Project or the Crystallography Open Database and relaxing it with the learned potential PET-OMat", "slab": {"atoms": 120, "thickness_A": 17.7, "surface_cell": {"a": 5.14, "b": 14.13, "gamma": 100.5}}}, "values": {"mean_surface_energy_J_per_m2": null, "ionisation_energy_eV": null, "electron_affinity_eV": null}, "ground_state": {"method": "r²SCAN", "program": "dft", "energy_above_hull_meV_per_atom": 1, "magnetic_order": "none"}, "notes_on_the_results": {"notes": ["As cut, the slab has an electric field inside, from a polar cut or from charge that passes between its sides, and it wasn't relaxed. Another termination of this face needn't have one. Such a field tilts a slab's levels, and makes its energy depend on its thickness. So its figures are unreliable, and none is given as a value."], "on_the_method": {"known_error": "None applies, since it gives no value."}}, "run_times": {"this_property": ["The learned potential PET-OMat, first guess at the structure, which DFT may not use (20 atoms): 8 s on 4 vCPUs (AMD EPYC).", "The learned potential PET-OMat, screening and relaxations of candidate slabs, 7 runs: from 10 s (at most 128 atoms) to 15 min (at most 128 atoms, 14 faces) on 16 vCPUs, summing to 38 min.", "r²SCAN single point, 28 runs: from 15 s (40 atoms, 36 k-points) to 9.5 min (200 atoms, 36 k-points, cell with vacuum) on 16 vCPUs (AMD EPYC), summing to 57 min.", "r²SCAN single point, 5 runs (20 atoms): from 17 s (56 k-points) to 29 s (90 k-points) on 4 vCPUs (AMD EPYC), summing to 1.8 min.", "r²SCAN relaxation in a fixed cell, 8 runs (4 k-points, cell with vacuum): from 56 s (100 atoms, 9 steps) to 9.3 min (220 atoms, 21 steps) on 16 vCPUs (AMD EPYC), summing to 24 min.", "r²SCAN single point with band energies, 4 runs (cell with vacuum): from 3.5 min (140 atoms, 9 k-points, bands at 17 k-points) to 5.7 min (220 atoms, 4 k-points, bands at 14 k-points) on 16 vCPUs (AMD EPYC), summing to 17 min.", "r²SCAN single point with band energies (20 atoms, 32 k-points, bands at 1 k-point): 7 s on 4 vCPUs (AMD EPYC).", "HSE06 single point with band energies (20 atoms, 32 k-points, bands at 6 k-points): 30 s on 16 vCPUs (AMD EPYC).", "HSE06 single point, 4 runs (cell with vacuum): from 22 min (100 atoms, 4 k-points) to 77 min (140 atoms, 3 k-points) on 32 vCPUs, summing to 3.2 h.", "Together these used 140 vCPU-hours.", "These runs were for 8 cuts of its faces together."]}}